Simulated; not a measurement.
{"formula": "LaNi2Zn", "space_group": "Pmmn", "property": "orbital make-up of the electronic states", "method": {"name": "r²SCAN, with Löwdin's projections of the states", "program": "our DFT code", "known_error": "In our tests on 61 crystals, our DFT code and VASP agreed within 0.05 eV on a centre and 1 point on a share nine times in ten, but another choice of orbitals often changes a share by 10 to 60% of itself, and typically moves a centre by 0.1 eV, or by 0.3 for an early metal's d and 0.7 for a metal's p."}, "notes": ["Our DFT code projects the states on free atoms' orbitals, made orthogonal by Löwdin's method, and our own script averages over energy, so counts and shares are approximate.", "A shell's centre is the mean energy of the middle 80% of its filled states, over all its element's atoms, and its marks are the means around their 10% and 90% points. Its count includes its share of the bonds, so a formally empty shell has one too.", "In our tests against measurement (in arXiv:1505.05245 and arXiv:2007.11150), r²SCAN put the d states of Zn and Cd 1.6 to 3.2 eV too high.", "Energies are from the Fermi level, and states are counted down to −12 eV, or −17 for La 5d and Zn 3d. A shell may have gaps between its marks, so its centre is a mean and needn't be a level. Weight in a distant band can pull a mark far out, and the centre too.", "Densities of states are of both spins, and are converged to about 5%, except beside narrow peaks and in dips. Those at the Fermi level are averaged over about 0.1 eV, so beside a steep edge they take in its tail.", "The rest of the states lies in shells that aren't named, such as most elements' outer s, or in no orbital, as between the atoms. Most metals' empty p shells aren't projected on, so their neighbours' counts and shares take in part of that weight.", "The d shell of La is wide enough to take in part of the neighbours' states, so its weight in the filled states and at the Fermi level can be too high.", "The f shell of La is empty in the free atom, so its count is mixed in from other states, and its weight in the filled states and at the Fermi level depends much on the projection."], "structure": {"origin_choice": 2, "cell": {"a": 4.176, "b": 6.556, "c": 5.255}, "sites": [["La", "2a", 0.25, 0.25, 0.1408], ["Ni", "4e", 0.25, 0.0598, 0.6179], ["Zn", "2b", 0.25, 0.75, 0.3578]], "relaxed_in": "r²SCAN", "starting_structure": "a calculated one from the Alexandria database"}, "values": {"filled_shells": {"La 5d": {"electrons_per_atom": 2.5, "centre_eV": -2.32, "lower_mark_eV": -5.3, "upper_mark_eV": -0.4}, "La 4f": {"electrons_per_atom": 0.2, "centre_eV": -1.71, "lower_mark_eV": -3.6, "upper_mark_eV": -0.4}, "Ni 3d": {"electrons_per_atom": 9.0, "centre_eV": -1.74, "lower_mark_eV": -2.9, "upper_mark_eV": -0.8}, "Zn 3d": {"electrons_per_atom": 9.9, "centre_eV": -7.24, "lower_mark_eV": -7.4, "upper_mark_eV": -7.1}}, "states_at_the_fermi_level_per_eV_per_atom": 0.47, "mean_states_per_eV_per_atom_in_ranges_from_the_fermi_level": {"−1.5 to 0 eV": 1.49, "−0.3 to 0 eV": 0.62, "0 to 0.3 eV": 0.44, "0 to 1.5 eV": 0.71}, "shares_at_the_fermi_level_percent": {"Ni 3d": 38, "La 5d": 31, "La 4f": 3, "Zn 3d": 1, "the rest": 27}, "states_at_the_fermi_level_per_eV_per_atom_of_its_element": {"La 5d": 0.58, "La 4f": 0.055, "Ni 3d": 0.36, "Zn 3d": 0.014}}, "ground_state": {"method": "r²SCAN", "program": "our DFT code", "energy_above_hull_meV_per_atom": 21, "magnetic_order": "none"}, "notes_on_the_results": {"notes": ["Within 1.5 eV of the Fermi level the density of states, per eV and atom and averaged over about 0.1 eV, is highest (2.62) at the lower end of that range. Within 1.5 eV of the Fermi level it is lowest (0.43) at +0.10 eV.", "The remaining notes are on the crystal's structure and ground state.", "The crystal lies 21 meV per atom above another structure of this formula, one from OQMD in space group R-3m."]}, "run_times": {"this_property": ["Our DFT code, r²SCAN single point with density of states (8 atoms, 378 k-points, 2,080-point k-mesh for the density of states): 27 s on 16 vCPUs (AMD EPYC)."]}}